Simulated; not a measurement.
{"formula": "Na2ThUN4", "space_group": "P2/m", "property": "relaxed structure and formation energy", "method": {"name": "r²SCAN", "program": "dft", "known_error": "On compounds of Pa to Cm in our tests, with or without rVV10, it missed over 50 measured formation enthalpies by 0.07 to 0.08 eV per atom and 147 volumes by 2.2% on average. Its competing phases and elements may have used any of our builds. Put on one zero, their energies agreed within 0.13 meV per atom in nine of ten, but about one magnetic run in fifty ended in another state."}, "notes": ["A learned potential took the relaxation's first steps, and DFT finished it. No distortion of lower symmetry was looked for, except any that an order of spins or orbitals brings, so the crystal may be unstable against one.", "The values with spin–orbit coupling rest on a further run, with no atom moved. All the others leave it out. With Pa to Cm we haven't tested the coupling's effect on the formation energy against measurement, and it can differ much between functionals and between programs.", "The hull is built from a list of measured and predicted phases of these elements, in the same method. Most of those were relaxed by a learned potential and then loosely by DFT, which in a few left the potential's cell as it was.", "In our tests the cohesive energies of Th to Cm missed by up to 1 eV per atom.", "A label such as Na1 counts that element's sites, in the structure's order.", "The formation energy is relative to bcc Na, fcc Th, α-U and N₂ molecules.", "Our list of phases has no other structure of this formula, so none was compared.", "In our tests against measurement, r²SCAN bound U₂N₃ too strongly, by 0.12 to 0.15 eV per atom, though it had UN's formation energy right.", "Thorium and uranium have no stable isotopes, so this crystal is radioactive.", "The gap in r²SCAN is typically 20 to 30% too narrow, by our tests.", "With spin–orbit coupling a gap in r²SCAN is usually too narrow, so it needn't be nearer the real one than the gap without."], "structure": {"cell": {"a": 5.995, "b": 3.605, "c": 6.207, "beta": 110.2}, "sites": [["Na", "1a", 0, 0, 0], ["Na", "1f", 0, 0.5, 0.5], ["Th", "1e", 0.5, 0.5, 0], ["U", "1g", 0.5, 0, 0.5], ["N", "2m", 0.3174, 0, 0.7366], ["N", "2n", 0.3122, 0.5, 0.2887]], "relaxed_in": "r²SCAN", "before_relaxation": {"source": "a calculated one from the Alexandria database", "space_group": "P2/m", "cell": {"a": 6.058, "b": 3.615, "c": 6.234, "beta": 110.15}, "sites": [["Na", "1a", 0, 0, 0], ["Na", "1f", 0, 0.5, 0.5], ["Th", "1e", 0.5, 0.5, 0], ["U", "1g", 0.5, 0, 0.5], ["N", "2m", 0.3188, 0, 0.7385], ["N", "2n", 0.3153, 0.5, 0.2899]]}}, "values": {"formation_energy_eV_per_atom": -1.242, "energy_above_hull_meV_per_atom": 0, "cohesive_energy_eV_per_atom": 5.33, "band_gap_eV": 1.36, "gap_is_direct": false, "least_direct_gap_eV": 1.43, "density_g_per_cm3": 7.54, "volume_Å3_per_atom": 15.74, "magnetic_order": "none", "formation_energy_with_spin_orbit_eV_per_atom": -1.268, "band_gap_with_spin_orbit_eV": 1.01, "least_direct_gap_with_spin_orbit_eV": 1.11, "dimensions_of_bonding": 3, "is_polar": false, "nearest_neighbours_Å": {"U–N": 2.11, "Th–N": 2.42, "Na–N": 2.63}, "neighbours": {"Na1": "6 N (4 at 2.77 and 2 at 2.91 Å) [NaN₆ octahedron, angles 81 to 99°]", "Na2": "6 N (2 at 2.63 and 4 at 2.66 Å) [NaN₆ octahedron, angles 77 to 103°]", "Th": "6 N (2 at 2.42 and 4 at 2.43 Å), 6 Na (2 at 3.49 and 4 at 3.50 Å), 4 U at 3.59 Å and 2 Th at 3.61 Å", "U": "6 N (2 at 2.11 and 4 at 2.28 Å), 6 Na (2 at 3.49 and 4 at 3.50 Å), 4 Th at 3.59 Å and 2 U at 3.61 Å [UN₆ octahedron, angles 76 to 104°]", "N1": "1 U at 2.11 Å, 2 Th at 2.43 Å and 3 Na (2 at 2.66 and 1 at 2.91 Å)", "N2": "2 U at 2.28 Å, 1 Th at 2.42 Å and 3 Na (1 at 2.63 and 2 at 2.77 Å)"}, "shortest_distances_of_other_pairs_Å": {"Na–Na": 3.59}, "lowest_mixture_of_other_formulas": [{"formula": "NaUN2", "space_group": "R-3m", "share_of_atoms": 0.5, "formation_energy_eV_per_atom": -1.274, "structure_is_from": "Alexandria"}, {"formula": "NaTh2N3", "space_group": "Immm", "share_of_atoms": 0.375, "formation_energy_eV_per_atom": -1.504, "structure_is_from": "our own calculations"}, {"formula": "NaN2", "space_group": "P4/mmm", "share_of_atoms": 0.094, "formation_energy_eV_per_atom": -0.142, "structure_is_from": "OQMD"}, {"formula": "Na", "share_of_atoms": 0.031}], "energy_above_that_mixture_meV_per_atom": -27}, "notes_on_the_results": {"notes": ["Through its 6 N, Na1 shares edges with 6 Na, 4 Th and 2 U, and corners with 6 U. Through its 6 N, Na2 shares edges with 6 Na, 2 Th and 4 U, and corners with 6 Th. Through its 6 N, Th shares edges with 6 Na, 2 Th and 4 U, and corners with 6 Na. Through its 6 N, U shares edges with 6 Na, 4 Th and 2 U, and corners with 6 Na.", "The relaxed crystal is itself among the listed phases, one from Alexandria.", "No moments survive from a start with parallel spins.", "The band gap is indirect, from the zone-boundary point k = (0.5, 0, 0) to the zone-boundary point k = (0.5, 0, −0.5). The least direct gap lies at the zone-boundary point k = (0.5, 0, 0). Here k is in the reciprocal axes of the conventional cell."]}, "run_times": {"relaxation_and_ground_state": ["The learned potential PET-OMat, first guess at the structure, which DFT may not use (8 atoms): 13 s on 4 vCPUs (AMD EPYC).", "r²SCAN single point, 3 runs (8 atoms): from 9 s (48 k-points) to 17 s (80 k-points, spin-polarised) on 4 vCPUs (Intel Xeon), summing to 38 s.", "r²SCAN relaxation (8 atoms, 80 k-points, 8 steps): 62 s on 4 vCPUs (Intel Xeon).", "r²SCAN single point with band energies, 2 runs (8 atoms, 80 k-points): 9 s (bands at 26 k-points) and 14 s (bands at 138 k-points) on 4 vCPUs (Intel Xeon).", "r²SCAN+SOC single point with band energies (8 atoms, 48 k-points, bands at 13 k-points): 17 s on 4 vCPUs (Intel Xeon).", "r²SCAN+SOC single point with band energies (8 atoms, 48 k-points, with a search for the band edges over many further k-points): 11 s on 16 vCPUs (Intel Xeon).", "Together these used 13 vCPU-minutes."]}}